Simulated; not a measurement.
{"formula": "Tb2Fe12P7", "space_group": "Pm", "property": "plasma frequency and Fermi velocity", "method": {"name": "r²SCAN", "program": "Our DFT code and BoltzTraP2 26.3.1", "known_error": "In our tests on 28 metals, its plasma frequencies missed the measured ones by 13% in the median and were mostly too high, most of all in the magnets Fe and FeSn, at 1.7 and 2.6 times the measured."}, "notes": ["BoltzTraP2 interpolated the bands from 558 irreducible k-points. The sums over the Fermi surface are at 300 K, without spin–orbit coupling. The plasma frequency is Drude's, unscreened. All electrons are taken to have one mean free path λ, which isn't calculated. Correlations that make electrons heavier are left out.", "These are the figures of the magnetic order that is given, and can change much with that order.", "The remaining notes are on the crystal's structure and ground state.", "Tb is calculated as trivalent, with its 4f electrons held in the core, so their moment and levels are left out. Its PAW file is pslibrary's, regenerated with an added f projector that was set by agreement with VASP.", "r²SCAN puts the magnetic metals Cr, Fe and Co too low in energy beside many of their compounds, so one that has been made can seem unstable, most of all where that element is among its competing phases.", "r²SCAN can give a metal moments that are too large, or that the real one lacks, and can choose the wrong order."], "caution": "The crystal's structure or ground state is in some doubt; see the notes after the results.", "structure": {"cell": {"a": 9.248, "b": 3.603, "c": 9.291, "beta": 119.26}, "sites": [["Tb", "1a", 0, 0, 0], ["Tb", "1b", 0.3326, 0.5, 0.6724], ["Fe", "1a", 0.0874, 0, 0.3835], ["Fe", "1a", 0.2942, 0, 0.91], ["Fe", "1a", 0.3883, 0, 0.2149], ["Fe", "1a", 0.6184, 0, 0.7126], ["Fe", "1a", 0.7792, 0, 0.1772], ["Fe", "1a", 0.8207, 0, 0.61], ["Fe", "1b", 0.049, 0.5, 0.7662], ["Fe", "1b", 0.2308, 0.5, 0.2863], ["Fe", "1b", 0.5521, 0.5, 0.1333], ["Fe", "1b", 0.5766, 0.5, 0.4693], ["Fe", "1b", 0.7071, 0.5, 0.9438], ["Fe", "1b", 0.8978, 0.5, 0.4339], ["P", "1a", 0.0829, 0, 0.6362], ["P", "1a", 0.3742, 0, 0.4575], ["P", "1a", 0.5459, 0, 0.9306], ["P", "1a", 0.6691, 0, 0.3394], ["P", "1b", 0.2534, 0.5, 0.0346], ["P", "1b", 0.7939, 0.5, 0.7505], ["P", "1b", 0.9409, 0.5, 0.2023]], "relaxed_in": "r²SCAN", "starting_structure": "a calculated one from the Materials Project"}, "values": {"plasma_frequency_eV": 1.24, "rms_fermi_velocity_1e5_m_per_s": 1.29, "resistivity_times_mean_free_path_1e-16_ohm_m2": 45.7, "lowest_plasma_frequency_eV": 1.02, "highest_plasma_frequency_eV": 1.4, "resistivity_times_mean_free_path_along_best_axis_1e-16_ohm_m2": 37.2, "resistivity_times_mean_free_path_along_worst_axis_1e-16_ohm_m2": 61.0, "spin_polarisation_of_current_percent": 10}, "ground_state": {"method": "r²SCAN", "program": "our DFT code", "energy_above_hull_meV_per_atom": 35, "magnetic_order_without_4f_moments": "ferrimagnetic", "kind_of_order_is_decided_in_this_method": false}, "notes_on_the_results": {"notes": ["The plasma frequency is 1.40 eV along b, 1.26 normal to the bc plane and 1.02 along c, with a root mean square of 1.24.", "The resistivity times λ is 37.2 × 10⁻¹⁶ Ω m² along b, 44.6 normal to the bc plane and 61.0 along c, with a harmonic mean of 45.7.", "The mean plasma frequency is 0.92 eV for the majority spin and 0.83 eV for the minority spin, which add in squares. In these sums the two spins have 0.18 and 0.28 states per eV and atom, with root-mean-square velocities of 1.53 and 1.11 × 10⁵ m/s. With one relaxation time, the current's spin polarisation is 10%, in favour of the majority spin.", "The remaining notes are on the crystal's structure and ground state.", "The crystal's relaxation began in space group P-6 with 21 atoms in the primitive cell, and didn't keep that symmetry.", "The magnetic order is undecided, since the lowest states are too close to rank with confidence.", "A non-collinear magnetic order, of which none was calculated, is likely to be lower."]}, "run_times": {"this_property": ["Our DFT code, r²SCAN single point with band energies, 6 runs (21 atoms, 504 k-points, spin-polarised): from 3.5 min (bands at 80 k-points) to 5.3 min (bands at 320 k-points) on 16 vCPUs (AMD EPYC), summing to 26 min.", "BoltzTraP2, band interpolation and Boltzmann transport, 3 runs (21 atoms): from 6 s (19 bands, 80 irreducible k-points) to 7 s (19 bands, 558 irreducible k-points) on 4 vCPUs (AMD EPYC), summing to 19 s.", "Together these used 7.0 vCPU-hours."]}}